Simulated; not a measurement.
{"material": "amorphous Sn₇₂In₁₇Ga₁₁ oxide", "family": "amorphous oxide semiconductors", "design": {"base": "Sn", "second": "In", "second_percent": 17, "third": "Ga", "third_percent": 11, "fourth": null, "fourth_percent": 0}, "nominal_atomic_percent": {"Ga": 3.85, "In": 5.94, "O": 65.03, "Sn": 25.17}, "method": "One cell of this glass, which learned potentials quenched from the melt and DFT then relaxed. One cell's values scatter about the glass's. Springs kept the hot anions from pairing. So fast a quench leaves more disorder than a real glass has, and the composition may really crystallise or unmix. VASP then calculated the cells in r²SCAN+rVV10 at one k-point, without spin. A cell counts as relaxed if no force is over 0.15 eV/Å. A learned potential proposes how the ions follow a strain or a field, and directions in which it slides are pinned. That can leave one cell's modulus a fifth too high. The moduli are Voigt's averages, an upper bound. Neighbours are counted within 1.32 times the cation's usual distance to its three nearest anions, and their means are over the cations. The mean bond length averages each kind of bond's median. The formation energy is from the elements' crystals and molecules, whose runs had their own cutoff and k-meshes, with no correction. The electrons' responses are plain r²SCAN's. ε∞ is from our DFT code, by perturbation theory on a 3×3×3 mesh, with the cells as VASP had relaxed them. The ions' part of κ is VASP's, with Born charges from a finite field at one k-point. The spectrum is VASP's, of independent electrons on a 3×3×3 mesh, with the empty bands raised by HSE06's shift. Tauc's line is fitted where α is 30,000 to 200,000 per cm, and no gap is given where it ends well below the cells' lowest transitions. The index is at 633 nm, from our DFT code's ε∞, with that spectrum's dispersion.", "check_against_measurements": {"summary": "Against measurements on dense films and bulk glasses of oxides and oxynitrides, this method's mean error, and its root-mean-square error in a change, were: density 1% low and 5% (45 cases); Young's modulus 18% low and 21% (29 cases); index 1% high and 3% (34 cases); dielectric constant κ 3% low and 37% (76 cases); Tauc gap 13% low and 23% (31 cases, and 1 with no value). Over amorphous materials of all sorts, they were 1% high and 2% for 50 bond lengths, and 1% high and 13% for 53 coordination numbers. No formation energy or thermal conductivity was compared. Those cases had ε∞ from VASP's finite field at one k-point, so the index and κ with our DFT code's ε∞ haven't been compared with measurements.", "properties": {"density": {"bar": "met", "least_change_taken_as_resolved": "12%"}, "Young's modulus": {"bar": "missed, with an error in a change of 21% (23% among films), against a bar of 11% and 64% for predicting no change", "least_change_taken_as_resolved": "26%"}, "refractive index": {"bar": "missed, with an error in a change of 4.1% among films, against a bar of 3.5% and 19% for predicting no change", "least_change_taken_as_resolved": "7%"}, "dielectric constant κ": {"bar": "missed, with an error in a change of 37% (45% among films), against a bar of 15% and 90% for predicting no change", "least_change_taken_as_resolved": "57%"}, "mean bond length": {"bar": "missed, with an error in a change of 2.7% among films, against a bar of 2% and 22% for predicting no change", "least_change_taken_as_resolved": "4%"}, "mean coordination number": {"bar": "missed, with an error in a change of 13% (15% among films), against a bar of 10% and 69% for predicting no change", "least_change_taken_as_resolved": "17%"}}}, "atoms_in_the_cell": {"Ga": 4, "In": 6, "O": 65, "Sn": 25}, "density_g_per_cm3": 6.502, "youngs_modulus_gpa": 114.428, "mean_coordination": 5.829, "mean_bond_length_angstrom": 2.071, "formation_energy_ev_per_atom": -1.765, "static_dielectric_constant": 14.439, "refractive_index": 2.143, "bulk_modulus_gpa": 122.171, "shear_modulus_gpa": 42.573, "electronic_dielectric_constant": 4.325, "hse06_gap_between_levels_at_gamma_ev": 2.138, "failures": [], "structure_from_the_learned_potential": {"cubic_cell_side_angstrom": 10.841, "positions_angstrom": {"Ga": [[4.966, 8.622, 3.537], [3.504, 4.301, 6.563], [9.996, 1.014, 8.8], [0.475, 7.466, 9.514]], "In": [[5.682, 6.108, 4.982], [9.232, 4.517, 9.479], [1.903, 3.579, 1.35], [0.626, 3.283, 4.347], [6.727, 0.748, 2.766], [3.412, 5.796, 9.502]], "O": [[9.426, 5.174, 0.606], [8.239, 2.25, 2.057], [8.061, 10.441, 4.172], [9.817, 7.189, 6.412], [3.93, 10.3, 10.422], [4.922, 4.611, 10.671], [3.871, 9.106, 1.996], [1.974, 10.13, 4.422], [5.052, 3.935, 5.438], [4.265, 1.481, 1.991], [2.169, 2.134, 3.094], [4.823, 8.57, 5.483], [3.963, 6.147, 6.168], [8.751, 2.553, 5.089], [4.448, 4.477, 8.174], [2.889, 2.184, 7.607], [9.889, 8.719, 9.065], [0.627, 6.997, 0.445], [8.947, 0.214, 7.197], [10.476, 5.955, 8.701], [7.651, 3.53, 10.476], [1.687, 10.344, 1.499], [1.819, 4.524, 7.48], [9.088, 7.995, 1.274], [10.527, 0.118, 10.65], [6.015, 2.427, 3.756], [5.74, 7.246, 0.164], [1.644, 7.456, 5.822], [6.452, 4.996, 2.402], [2.592, 1.802, 10.445], [6.459, 1.117, 6.109], [7.368, 8.193, 7.325], [0.398, 1.687, 5.904], [8.723, 10.494, 1.677], [1.953, 4.416, 10.235], [7.312, 5.649, 8.875], [9.934, 7.631, 3.738], [5.542, 1.998, 9.344], [10.427, 2.843, 8.749], [0.747, 4.688, 2.684], [1.395, 7.556, 2.845], [7.265, 2.97, 7.713], [3.252, 6.632, 0.621], [3.094, 9.942, 6.969], [7.448, 7.416, 4.415], [4.986, 10.514, 3.838], [7.364, 5.046, 5.686], [10.38, 9.701, 5.639], [10.562, 1.242, 3.463], [3.706, 4.248, 2.279], [8.343, 0.592, 9.586], [4.556, 7.496, 8.57], [2.565, 3.829, 5.011], [10.551, 4.935, 5.463], [6.193, 0.264, 0.77], [3.593, 1.195, 5.215], [6.441, 8.935, 2.351], [9.015, 5.255, 3.094], [5.635, 10.311, 7.851], [1.939, 7.05, 8.284], [0.958, 0.485, 8.429], [4.688, 6.815, 3.286], [7.094, 9.098, 10.021], [0.177, 2.607, 0.681], [1.732, 8.836, 10.096]], "Sn": [[2.968, 0.227, 2.962], [6.124, 3.979, 9.171], [9.961, 1.279, 1.591], [10.473, 6.245, 2.005], [2.177, 8.217, 1.163], [9.525, 0.741, 5.143], [6.513, 7.461, 8.967], [1.764, 10.785, 10.287], [4.012, 2.989, 3.834], [4.586, 1.301, 0.04], [2.027, 0.754, 6.506], [4.949, 10.599, 5.961], [7.999, 4.164, 1.592], [6.926, 0.93, 8.147], [3.396, 7.901, 6.916], [8.294, 8.72, 3.032], [6.904, 3.034, 5.582], [0.774, 8.56, 4.452], [9.149, 8.937, 7.146], [8.916, 9.584, 10.716], [1.624, 3.025, 8.875], [0.624, 5.998, 6.917], [5.477, 9.21, 0.544], [4.867, 5.757, 1.509], [8.901, 6.058, 4.93]]}}, "structure_relaxed_by_dft": {"cubic_cell_side_angstrom": 10.831, "positions_angstrom": {"Ga": [[4.966, 8.616, 3.529], [3.492, 4.28, 6.577], [9.99, 1.005, 8.792], [0.462, 7.459, 9.501]], "In": [[5.668, 6.116, 4.995], [9.213, 4.502, 9.467], [1.911, 3.584, 1.354], [0.617, 3.293, 4.355], [6.727, 0.755, 2.766], [3.407, 5.799, 9.502]], "O": [[9.415, 5.17, 0.599], [8.255, 2.241, 2.061], [8.052, 10.423, 4.179], [9.804, 7.187, 6.4], [3.935, 10.303, 10.388], [4.914, 4.569, 10.689], [3.861, 9.108, 1.986], [1.984, 10.126, 4.42], [5.048, 3.929, 5.451], [4.253, 1.484, 1.977], [2.162, 2.13, 3.094], [4.822, 8.552, 5.482], [3.947, 6.139, 6.173], [8.751, 2.555, 5.072], [4.447, 4.481, 8.185], [2.892, 2.209, 7.597], [9.871, 8.717, 9.038], [0.62, 6.998, 0.448], [8.933, 0.217, 7.189], [10.448, 5.946, 8.688], [7.637, 3.507, 10.478], [1.667, 10.343, 1.491], [1.798, 4.519, 7.481], [9.064, 7.98, 1.262], [10.527, 0.104, 10.63], [6.014, 2.439, 3.743], [5.728, 7.233, 0.163], [1.634, 7.456, 5.815], [6.461, 5.005, 2.401], [2.589, 1.799, 10.428], [6.463, 1.12, 6.096], [7.35, 8.148, 7.295], [0.399, 1.689, 5.903], [8.722, 10.477, 1.677], [1.953, 4.422, 10.234], [7.295, 5.64, 8.884], [9.93, 7.632, 3.724], [5.527, 1.99, 9.31], [10.413, 2.836, 8.741], [0.748, 4.689, 2.687], [1.409, 7.555, 2.851], [7.277, 2.976, 7.709], [3.247, 6.619, 0.631], [3.094, 9.938, 6.961], [7.439, 7.416, 4.403], [4.981, 10.51, 3.831], [7.358, 5.044, 5.675], [10.375, 9.694, 5.636], [10.569, 1.194, 3.459], [3.707, 4.248, 2.302], [8.332, 0.595, 9.588], [4.544, 7.502, 8.561], [2.551, 3.818, 5.02], [10.534, 4.928, 5.467], [6.187, 0.271, 0.769], [3.608, 1.209, 5.228], [6.435, 8.921, 2.333], [9.013, 5.236, 3.098], [5.648, 10.294, 7.838], [1.929, 7.046, 8.274], [0.967, 0.474, 8.404], [4.684, 6.805, 3.286], [7.086, 9.091, 10.004], [0.186, 2.603, 0.674], [1.741, 8.824, 10.082]], "Sn": [[2.958, 0.225, 2.942], [6.116, 3.968, 9.174], [9.972, 1.267, 1.587], [10.457, 6.238, 1.999], [2.174, 8.206, 1.162], [9.52, 0.74, 5.139], [6.497, 7.452, 8.954], [1.773, 10.771, 10.265], [4.005, 2.985, 3.85], [4.587, 1.319, 0.034], [2.037, 0.767, 6.497], [4.955, 10.59, 5.95], [8.0, 4.152, 1.597], [6.931, 0.935, 8.137], [3.381, 7.899, 6.911], [8.285, 8.715, 3.025], [6.904, 3.039, 5.576], [0.777, 8.562, 4.443], [9.122, 8.927, 7.126], [8.906, 9.574, 10.701], [1.615, 3.028, 8.878], [0.616, 5.995, 6.912], [5.465, 9.206, 0.534], [4.864, 5.745, 1.518], [8.893, 6.054, 4.923]]}}, "run_times": ["r²SCAN response to a field in our DFT code, 4 runs (100 to 103 atoms): 27 to 34 s each on one H100."]}